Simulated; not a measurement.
{"formula": "Rb3KVCl6", "space_group": "R-3c", "property": "electric field gradients and quadrupole couplings", "method": {"name": "r²SCAN+U+rVV10 (U = 1 eV on V)", "program": "dft", "known_error": "In our tests on 74 crystals, none a known magnet or with a U, 83 quadrupole couplings lay typically 10% from the measured ones, but small ones can be far off, and in four salts with nearly degenerate d orbitals Fe's Mössbauer splittings were mostly 1.6 to 3 times too large."}, "notes": ["The gradients are for atoms at rest. Vzz is the tensor's principal value of largest size. A coupling is the size of eQVzz/h, for the isotope's tabulated quadrupole moment Q (Stone, IAEA, INDC(NDS)-0833, 2021).", "The gradients are those of the magnetic state, whose order, uneven filling of the orbitals or slight distortion can give a site a gradient or an asymmetry that the structure's symmetry forbids. Where it makes a site's atoms differ, the largest is given. An NQR line leaves out the hyperfine field of that order, which would split it.", "The remaining notes are on the crystal's structure and ground state.", "In our tests on five chlorides and bromides, the gap in r²SCAN with a U was up to 1.5 eV too narrow.", "r²SCAN+U+rVV10 can choose the wrong magnetic order, or give one to a crystal that really has none."], "caution": "The crystal's structure or ground state is in some doubt; see the notes after the results.", "structure": {"cell": {"a": 12.23, "c": 14.894}, "sites": [["Rb", "18e", 0.3709, 0, 0.25], ["K", "6a", 0, 0, 0.25], ["V", "6b", 0, 0, 0], ["Cl", "36f", 0.0241, 0.1789, 0.4006]], "relaxed_in": "r²SCAN+U+rVV10 (U = 1 eV on V)", "starting_structure": "a guess, made by putting other elements into another crystal's structure, and relaxing or resizing it with learned potentials"}, "values": {"sites": {"Rb": {"Vzz_1e21_V_per_m2": -3.14, "asymmetry": 0.31, "isotope": "87Rb", "quadrupole_coupling_size_MHz": 10.1, "highest_NQR_line_MHz": 5.15}, "K": {"Vzz_1e21_V_per_m2": -2.64, "asymmetry": 0.0, "isotope": "39K", "quadrupole_coupling_size_MHz": 3.85, "highest_NQR_line_MHz": 1.92}, "V": {"Vzz_1e21_V_per_m2": -0.033, "asymmetry": 0.0, "isotope": "51V", "quadrupole_coupling_size_MHz": 0.041, "highest_NQR_line_MHz": 0.009}, "Cl": {"Vzz_1e21_V_per_m2": 5.54, "asymmetry": 0.16, "Vzz_axis": "towards a neighbouring V", "isotope": "35Cl", "quadrupole_coupling_size_MHz": 11.0, "highest_NQR_line_MHz": 5.5}}}, "ground_state": {"method": "r²SCAN+U+rVV10", "program": "dft", "energy_above_hull_meV_per_atom": 0, "magnetic_order": "antiferromagnetic", "kind_of_order_is_decided_in_this_method": false}, "notes_on_the_results": {"notes": ["By Löwdin's projections, Cl's p orbital along the axis of Vzz holds 1.84 electrons, and the two across it 1.94 each on average. These counts move charge from anions to cations, so they compare only between sites with like neighbours, and to about 0.03 electron. In our tests an imbalance of under 0.2 electron followed the gradient poorly.", "The remaining notes are on the crystal's structure and ground state.", "The magnetic order is undecided, since the lowest states are too close to rank with confidence. The spins lie 7.4 Å or more apart and hardly couple, so they would be paramagnetic at all but the lowest temperatures.", "The gap depends on the order: in r²SCAN+U+rVV10 and on the same k-points, another state, with a net moment of 3.0 μB per formula unit, has a gap that is 0.07 eV narrower."]}, "run_times": {"this_property": ["r²SCAN+U+rVV10 single point with electric field gradients (22 atoms, 54 k-points, spin-polarised): 35 s on 16 vCPUs (Intel Xeon).", "r²SCAN+U+rVV10 single point (22 atoms, 54 k-points, spin-polarised): 49 s on 16 vCPUs (Intel Xeon).", "Together these used 22 vCPU-minutes."]}}